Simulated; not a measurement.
{"formula": "Pd4AgSb", "space_group": "C2/m", "property": "Mössbauer parameters", "of": {"nucleus": "121Sb"}, "method": {"name": "r²SCAN", "program": "dft", "known_error": "In our tests its isomer shifts missed 16 measured ones by 0.5 mm/s on average, and its quadrupole couplings missed 83 measured ones of various elements, three of them Sb's, by 10% in the median."}, "notes": ["The parameters are for atoms at rest. Velocities are for the γ ray of 37.13 keV. The coupling is eQVzz, for the ground level's tabulated quadrupole moment Q of −543 mb (Stone, IAEA, INDC(NDS)-0833, 2021).", "The isomer shift is against InSb, from the density at the nucleus by a straight line that is fitted to the measured shifts of 16 sites. In our tests that line put InSb itself at +0.47 mm/s, and not at zero. How well it ranks similar crystals hasn't been tested.", "Spin–orbit coupling is left out, which can move the gradients at and beside Sb. In our tests it moved some heavy elements' by next to nothing, and Bi's in Bi₂Se₃ by over half."], "structure": {"cell": {"a": 9.002, "b": 3.91, "c": 5.82, "beta": 108.82}, "sites": [["Pd", "4i", 0.3332, 0, 0.1697], ["Pd", "4i", 0.3368, 0, 0.6657], ["Ag", "2a", 0, 0, 0], ["Sb", "2c", 0, 0, 0.5]], "relaxed_in": "r²SCAN", "starting_structure": "a calculated one from the Alexandria database"}, "values": {"sites": {"Sb": {"isomer_shift_mm_per_s": 1.01, "quadrupole_coupling_mm_per_s": -2.61, "Vzz_1e21_V_per_m2": 5.94, "asymmetry": 0.27, "Vzz_axis": "along c (towards a neighbouring Ag)"}}}, "ground_state": {"method": "r²SCAN", "program": "dft", "energy_above_hull_meV_per_atom": 59, "magnetic_order": "none"}, "notes_on_the_results": {"notes": ["By Löwdin's projections, Sb's valence shell holds 1.60 s and 3.23 p electrons, of which the p orbital along the axis of Vzz holds 1.07 electrons, and the two across it 1.08 each on average. These counts move charge from anions to cations, so they compare only between sites with like neighbours, and to about 0.03 electron. In our tests an imbalance of under 0.2 electron followed the gradient poorly. In a few test crystals an s electron was worth about −19 mm/s of shift, and a p electron +1."]}, "run_times": {"this_property": ["r²SCAN single point with electric field gradients, 2 runs (6 atoms): 12 s (1,944 k-points) and 37 s (4,500 k-points) on 16 vCPUs.", "r²SCAN single point (6 atoms, 972 k-points): 34 s on 4 vCPUs (AMD EPYC).", "Together these used 15 vCPU-minutes."]}}